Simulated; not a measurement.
{"formula": "Ca2CuFeO3S", "space_group": "P4/nmm", "property": "effective masses", "method": {"name": "r²SCAN without spin–orbit coupling or phonons, as the bare bands' conductivity masses, averaged over each edge's carriers at 300 K", "program": "The DFT code and BoltzTraP2 26.3.1", "known_error": "We have no test on magnets or on bands as narrow as its electrons', whose masses depend strongly on the functional, and whose real carriers often hop as small polarons."}, "notes": ["A carrier's mass is the harmonic mean over directions.", "The distance to the next band is the least at one k-point, among the states within 0.1 eV of the edge.", "The masses are averaged over magnetic domains.", "The moments are held in their order, which a real crystal may have lost at 300 K. Another order, even of nearly the same energy, can halve or double a heavy mass.", "Values are capped at 50 mₑ. A heavier mass is only rough, and the interpolation's noise can make it far too light.", "The remaining notes are on the crystal's structure and ground state.", "r²SCAN can choose the wrong magnetic order, or give one to a crystal that really has none."], "caution": "Some of these results are doubtful; see the notes after them.", "values": {"electron_mass_mₑ": 13, "electron_masses_by_direction_mₑ": {"in the ab plane": 8.8, "along c": "over 50"}, "electron_density_of_states_mass_mₑ": 11, "effective_density_of_conduction_states_at_300_K_per_cm3": 9.8e+20, "distance_to_the_next_conduction_band_of_its_spin_eV": 0.0, "hole_mass_mₑ": 1.6, "hole_masses_by_direction_mₑ": {"in the ab plane": 1.1, "along c": "over 50"}, "hole_density_of_states_mass_mₑ": 4.1, "effective_density_of_valence_states_at_300_K_per_cm3": 2.1e+20, "distance_to_the_next_valence_band_of_its_spin_eV": 0.0}, "structure": {"origin_choice": 2, "cell": {"a": 3.801, "c": 14.951}, "sites": [["Ca", "2c", 0.25, 0.25, 0.1894], ["Ca", "2c", 0.25, 0.25, 0.4137], ["Cu", "2a", 0.75, 0.25, 0], ["Fe", "2c", 0.25, 0.25, 0.6894], ["O", "2c", 0.25, 0.25, 0.5629], ["O", "4f", 0.75, 0.25, 0.2877], ["S", "2c", 0.25, 0.25, 0.9027]], "relaxed_in": "r²SCAN", "starting_structure": "a calculated one from the Materials Project"}, "ground_state": {"method": "r²SCAN", "program": "dft", "energy_above_hull_meV_per_atom": 15, "magnetic_order": "antiferromagnetic"}, "notes_on_the_results": {"notes": ["Electrons: 8.82 mₑ in the ab plane and 1600 along c, with a harmonic mean of 13.2. Their density-of-states mass, with all bands and valleys, is 11.5 mₑ. At the edge's own wavevector, the next band of its spin lies 0.06 eV higher. Among the states within 0.1 eV of the edge, that vertical distance falls to zero.", "Holes: 1.07 mₑ in the ab plane and over 3200 along c, with a harmonic mean of 1.60. Their density-of-states mass, with all bands and valleys, is 4.08 mₑ. Two bands of one spin meet at the edge.", "The gap of these bands, 1.07 eV, is well under HSE06's, 2.55, but HSE06 can overstate the gaps of such compounds, so either may be the nearer.", "The magnetic cell is twice as large as the crystal's primitive cell. That folds the bands, so the next band can be the same one, brought from another wavevector.", "The remaining notes are on the crystal's structure and ground state.", "Without a U, the gap in r²SCAN of a compound with moments on an open d shell can be several times too narrow."]}, "run_times": {"this_property": ["r²SCAN single point with band energies, 7 runs (32 atoms, 100 k-points, spin-polarised): from 23 s (bands at 2 k-points) to 4.4 min (bands at 320 k-points) on 16 vCPUs, summing to 12 min.", "BoltzTraP2, band interpolation and Boltzmann transport (32 atoms, 16 bands, 571 irreducible k-points): 18 s on 4 vCPUs (AMD EPYC).", "Together these used 3.1 vCPU-hours."]}}